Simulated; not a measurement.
{"formula": "Fe2O(SO4)2·7H2O", "space_group": "P-1", "property": "orbital make-up of the electronic states", "method": {"name": "r²SCAN+U+rVV10 (U = 2.5 eV on Fe), with Löwdin's projections of the states", "program": "our DFT code", "known_error": "In our tests on eleven compounds of Cr to Ni, VASP's U, which acts on other orbitals than our DFT code's, gave the d states 1 to 9 points more of the valence edge, in one made the lowest empty state another band's, and moved the d states' centre up by up to 0.4 eV and the anion's p down by up to 0.6 in the five where those were compared, while another choice of orbitals often changes a share by 10 to 60% of itself."}, "notes": ["Our DFT code projects the states on free atoms' orbitals, made orthogonal by Löwdin's method, and our own script averages over energy, so counts and shares are approximate.", "A shell's centre is the mean energy of the middle 80% of its filled states, over all its element's atoms, and its marks are the means around their 10% and 90% points. Its count includes its share of the bonds, so a formally empty shell has one too.", "What a shell has below the lowest energy that is counted, as in the 2s bands of N, O and F, is left out, so its count can be short.", "Energies are from the valence-band top, and states are counted down to −12 eV. A shell may have gaps between its marks, so its centre is a mean and needn't be a level. Weight in a distant band can pull a mark far out, and the centre too.", "The U lowers the filled states of the shell that it acts on and raises the empty ones, so these figures depend on its size.", "The shares of the highest filled and the lowest empty state are means over any states that are degenerate with them. Those within 0.3 eV can differ, since a flatter band nearby can outweigh that state.", "The rest of the states lies in shells that aren't named, such as most elements' outer s, or in no orbital, as between the atoms. Most metals' empty p shells aren't projected on, so their neighbours' counts and shares take in part of that weight.", "The remaining notes are on the crystal's structure and ground state.", "In our tests on oxides, the gap in r²SCAN with a U missed measured ones by 0.5 eV on average, and was about as often too wide as too narrow.", "r²SCAN+U+rVV10 can choose the wrong magnetic order, or give one to a crystal that really has none."], "structure": {"cell": {"a": 6.587, "b": 8.68, "c": 11.479, "alpha": 98.8, "beta": 95.7, "gamma": 90.13}, "sites": [["Fe", "2i", 0.1454, 0.4086, 0.4352], ["Fe", "2i", 0.2278, 0.4302, 0.7395], ["H", "2i", -0.0659, 0.2466, 0.7832], ["H", "2i", 0.0293, 0.8094, 0.4671], ["H", "2i", 0.0557, 0.86, 0.6055], ["H", "2i", 0.1113, 0.1336, 0.7355], ["H", "2i", 0.1683, 0.9056, 0.7967], ["H", "2i", 0.1947, 0.7937, 0.0528], ["H", "2i", 0.3111, 0.1209, 0.2807], ["H", "2i", 0.34, 0.3765, 0.9595], ["H", "2i", 0.3435, 0.9521, 0.7236], ["H", "2i", 0.3115, 0.876, 0.1739], ["H", "2i", 0.3808, -0.0097, 0.3548], ["H", "2i", 0.4523, 0.6507, 0.6811], ["H", "2i", 0.471, 0.3609, 0.1847], ["H", "2i", 0.4699, 0.6669, 0.1162], ["S", "2i", 0.0753, 0.3152, 0.1448], ["S", "2i", 0.4399, 0.7149, 0.4325], ["O", "2i", 0.0384, 0.1935, 0.4618], ["O", "2i", 0.0299, 0.5324, 0.8473], ["O", "2i", 0.0632, 0.8121, 0.912], ["O", "2i", 0.0468, 0.2368, 0.7313], ["O", "2i", 0.1166, 0.4937, 0.597], ["O", "2i", 0.1438, 0.2863, 0.2687], ["O", "2i", 0.1947, 0.9548, 0.7284], ["O", "2i", 0.259, 0.3241, 0.0838], ["O", "2i", 0.2598, 0.7746, 0.1297], ["O", "2i", 0.2865, 0.5907, 0.3828], ["O", "2i", 0.3427, 0.8636, 0.4621], ["O", "2i", 0.4037, 0.3951, 0.8891], ["O", "2i", 0.3964, 0.0293, 0.2803], ["O", "2i", 0.4091, 0.6281, 0.7558], ["O", "2i", 0.4164, 0.2739, 0.6579], ["O", "2i", 0.4429, 0.3306, 0.4597]], "relaxed_in": "r²SCAN+U+rVV10 (U = 2.5 eV on Fe)", "starting_structure": "a measured one from the Crystallography Open Database"}, "values": {"filled_shells": {"Fe 3d": {"electrons_per_atom": 5.6, "centre_eV": -5.43, "lower_mark_eV": -7.4, "upper_mark_eV": -1.5}, "H 1s": {"electrons_per_atom": 0.4, "centre_eV": -6.78, "lower_mark_eV": -7.8, "upper_mark_eV": -4.0}, "S 3p": {"electrons_per_atom": 1.2, "centre_eV": -6.14, "lower_mark_eV": -7.7, "upper_mark_eV": -3.3}, "O 2p": {"electrons_per_atom": 5.0, "centre_eV": -3.26, "lower_mark_eV": -7.3, "upper_mark_eV": -0.6}}, "shares_within_0.3_eV_of_the_valence_band_top_percent": {"O 2p": 89, "Fe 3d": 9, "the rest": 2}, "shares_within_0.3_eV_of_the_conduction_band_bottom_percent": {"Fe 3d": 92, "O 2p": 6, "the rest": 1}, "shares_of_the_highest_filled_state_percent": {"O 2p": 84, "Fe 3d": 14, "the rest": 2}, "shares_of_the_lowest_empty_state_percent": {"Fe 3d": 95, "O 2p": 4, "the rest": 1}}, "ground_state": {"method": "r²SCAN+U+rVV10", "program": "our DFT code", "energy_above_hull_meV_per_atom": 0, "magnetic_order": "ferrimagnetic"}, "notes_on_the_results": {"notes": ["The remaining notes are on the crystal's structure and ground state.", "Its volume ends 7% smaller than in the measured structure from which it began. The calculation leaves out thermal and zero-point expansion.", "Its opposed Fe moments are equal, as in an antiferromagnet, and it counts as ferrimagnetic only because no symmetry relates their sites."]}, "run_times": {"this_property": ["Our DFT code, r²SCAN+U+rVV10 single point with density of states (68 atoms, 36 k-points, 315-point k-mesh for the density of states, spin-polarised): 7.5 min on 16 vCPUs (AMD EPYC)."]}}